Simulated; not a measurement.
{"formula": "La4AgTe2Se", "space_group": "P2/m", "property": "magnetic ground state among collinear orders", "method": {"name": "r²SCAN+rVV10", "program": "dft", "known_error": "On metals with no moment on V to Ni or in an f shell in our tests, it told rightly whether a magnet has a net moment or is an antiferromagnet in 4 of 7, gave moments to 7 of 18 that have no magnetic order, and made weak magnets' moments several times too large. Its competing phases and elements may have used any of our builds. Put on one zero, their energies agreed within 0.13 meV per atom in nine of ten, but about one magnetic run in fifty ended in another state."}, "notes": ["The moments are spins alone, and a site's is that within a sphere whose radius is about 0.4 of its atom's shortest bond.", "A label such as La2 counts that element's sites, in the structure's order.", "The values with spin–orbit coupling rest on a further run, with no atom moved and the spins started along c. All the others leave it out.", "This is the lowest state found from seven collinear starts."], "caution": "Some of these results are doubtful; see the notes after them.", "values": {"magnetic_order": "ferromagnetic", "kind_of_order_is_decided_in_this_method": false, "net_moment_μB_per_formula_unit": 0.51, "magnetisation_T": 0.024, "site_moments_μB": {"Ag": 0.05, "La2": 0.05}, "spin_polarisation_at_fermi_level_percent": -10, "with_spin_orbit": {"net_spin_moment_μB_per_formula_unit": 0.48}, "without_it_on_the_same_k_points": {"net_spin_moment_μB_per_formula_unit": 0.49}}, "structure": {"cell": {"a": 7.777, "b": 4.404, "c": 7.823, "beta": 109.14}, "sites": [["Ag", "1a", 0, 0, 0], ["La", "2m", 0.2614, 0, 0.7658], ["La", "2n", 0.2459, 0.5, 0.235], ["Te", "1f", 0, 0.5, 0.5], ["Te", "1g", 0.5, 0, 0.5], ["Se", "1e", 0.5, 0.5, 0]], "relaxed_in": "r²SCAN+rVV10", "starting_structure": "a calculated one from the Alexandria database"}, "ground_state": {"method": "r²SCAN+rVV10", "program": "dft", "energy_above_hull_meV_per_atom": 43}, "notes_on_the_results": {"notes": ["Its moments are too faint for the states to be ranked, so the kind of order isn't decided.", "The polarisation is averaged over about 0.1 eV, and is negative since it favours the minority spin.", "The pairs that Te or Se bridges at over 140° are La–Se–La at 6.14 Å (180°) and 6.22 Å (180°); and La–Te–La at 6.42 to 6.50 Å (180°). DFT often gives a metal weak moments that the real one lacks, so this one's may not be real."]}}